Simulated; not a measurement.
{"formula": "SrCa3Ir", "space_group": "C2/m", "property": "plasma frequency and Fermi velocity", "method": {"name": "r²SCAN", "program": "The DFT code and BoltzTraP2 26.3.1", "known_error": "In our tests on 28 metals, its plasma frequencies missed the measured ones by 13% in the median and were mostly too high, most of all in the magnets Fe and FeSn, at 1.7 and 2.6 times the measured."}, "notes": ["BoltzTraP2 interpolated the bands from 476 irreducible k-points. The sums over the Fermi surface are at 300 K, without spin–orbit coupling. The plasma frequency is Drude's, unscreened. All electrons are taken to have one mean free path λ, which isn't calculated. Correlations that make electrons heavier are left out."], "structure": {"cell": {"a": 12.513, "b": 9.052, "c": 8.411, "beta": 131.89}, "sites": [["Sr", "4i", 0.0535, 0, 0.3506], ["Ca", "4i", 0.4477, 0, 0.7626], ["Ca", "8j", 0.2408, 0.3028, 0.8045], ["Ir", "4i", 0.2562, 0, 0.8873]], "relaxed_in": "r²SCAN", "starting_structure": "a calculated one from the Alexandria database"}, "values": {"plasma_frequency_eV": 2.63, "rms_fermi_velocity_1e5_m_per_s": 4.23, "resistivity_times_mean_free_path_1e-16_ohm_m2": 31.0, "lowest_plasma_frequency_eV": 2.44, "highest_plasma_frequency_eV": 2.95, "resistivity_times_mean_free_path_along_best_axis_1e-16_ohm_m2": 24.6, "resistivity_times_mean_free_path_along_worst_axis_1e-16_ohm_m2": 36.1}, "ground_state": {"method": "r²SCAN", "program": "dft", "energy_above_hull_meV_per_atom": 16, "magnetic_order": "none"}, "notes_on_the_results": {"notes": ["The plasma frequency is 2.95 eV at 5° from c, 2.46 at 5° from the normal to the bc plane and 2.44 along b, with a root mean square of 2.63. On their own k-mesh, these sums have 0.52 states per eV and atom at the Fermi level.", "The resistivity times λ is 24.6 × 10⁻¹⁶ Ω m² at 4° from c, 35.5 along b and 36.1 at 4° from the normal to the bc plane, with a harmonic mean of 31.0."]}, "run_times": {"this_property": ["r²SCAN single point with band energies, 5 runs (10 atoms, 5×5×5 k-mesh): from 10 s (bands at 68 k-points) to 23 s (bands at 320 k-points) on 16 vCPUs (AMD EPYC), summing to 91 s.", "BoltzTraP2, band interpolation and Boltzmann transport, 3 runs (10 atoms, 6 bands): from 4 s (68 irreducible k-points) to 4 s (476 irreducible k-points) on 4 vCPUs (AMD EPYC), summing to 12 s.", "Together these used 25 vCPU-minutes."]}}